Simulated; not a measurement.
{"formula": "Cs2IrAgH6", "space_group": "P-3m1", "property": "Bader charges", "method": {"name": "r²SCAN, with Bader's analysis of the density", "program": "our DFT code", "known_error": "In our tests on over 100 crystals, our DFT code's and VASP's mean charges of an element differed by 0.01 e in the median, and by about 0.3 e at most, in perchlorates, where our DFT code's match a calculation with all the electrons."}, "notes": ["A Bader charge is not an oxidation state: in a salt it's usually smaller, and in an alloy it also counts how the atoms share the space.", "Our own script averages the atoms' charges, and gives any maximum of the density on a bond between two like atoms of a non-metal or metalloid to those atoms.", "The values leave out spin–orbit coupling.", "The remaining notes are on the crystal's structure and ground state.", "The gap in r²SCAN is typically 20 to 30% too narrow, by our tests.", "With spin–orbit coupling a gap in r²SCAN is usually too narrow, so it needn't be nearer the real one than the gap without."], "structure": {"cell": {"a": 6.249, "c": 5.359}, "sites": [["Cs", "2d", "1/3", "2/3", 0.259], ["Ir", "1a", 0, 0, 0], ["Ag", "1b", 0, 0, 0.5], ["H", "6i", 0.1301, 0.8699, 0.8289]], "relaxed_in": "r²SCAN", "starting_structure": "a calculated one from the Alexandria database"}, "values": {"mean_charges_e": {"Cs": 0.81, "Ir": 0.11, "Ag": 0.22, "H": -0.33}, "mean_basin_volumes_Å3": {"Cs": 39.8, "Ir": 18.9, "Ag": 23.8, "H": 9.7}}, "ground_state": {"method": "r²SCAN", "program": "our DFT code", "energy_above_hull_meV_per_atom": 7, "magnetic_order": "none"}, "run_times": {"this_property": ["Our DFT code, r²SCAN single point with Bader charges (10 atoms, 243 k-points): 19 s on 4 vCPUs (Intel Xeon)."]}}